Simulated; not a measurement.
{"material": "amorphous SiO₂/largely crystalline HfO₂ with an oxide layer of 75% Tm and 25% In", "family": "dipole layers between amorphous silica and largely crystalline hafnia", "design": {"dopant": "Tm", "codopant": "In", "share": 25}, "added_cations_1e14_per_cm2": {"In": 1.81, "Tm": 5.44}, "method": "Learned potentials made this structure. NEP89 quenched the two films, and PET-MAD relaxed them, and then, with every mass set to 25 u, melted the middle of the stack at 5000 K, held it at 3200 K for 4.5 ps, cooled it to 1400 K in 9 ps and then to 100 K, and relaxed it. r²SCAN in our DFT code at 500 eV (PAW, Γ point, dipole correction) then relaxed it for up to 12 steps, towards 0.12 eV/Å. Atoms tagged 0 stayed where the potentials put them, and those tagged 2 moved as one body. The undoped stacks' and crystalline oxides' values were calculated beforehand in our DFT code, with the same PAW files. A threshold shift is the vacuum step of a blank, which is the same stack with a layer of HfO₂, less this stack's. The learned potential is poor for open 4f shells, so it melted Lu in place of Tm, and only the DFT relaxation tells the two apart. There Tm is trivalent, with its 4f electrons held in the core, so their levels are left out of the gap.", "check_against_measurements": "This method missed its check: for six elements, differences between mean shifts were 0.32 V off, where 0.25 was allowed and predicting no change gives 0.44. That supports a large change's direction, and not its size. The other quantities are unchecked. No measured shift was compared for In. No measured shift was compared for Tm.", "limits": "There is no silicon channel, gate metal or fixed charge, and the layer was put at the interface by hand. The potentials have no explicit long-range electrostatics. PET-MAD's energies favour large dipoles more than r²SCAN's do, so it probably exaggerates differences between layers. The slab's free faces can set its gap. The melt's height is fixed by an assumed volume for each oxide, which the added thickness mostly repeats.", "note": "This is one small glass. Its step scatters from glass to glass by 0.6 to 1.2 V, depending on the layer, so only the mean of many is a prediction. A state's shares are as our DFT code divides it among the atoms, and another division would give other shares.", "caution": "Some of these results are doubtful; see the notes after them.", "zero_of_the_shifts": "The blank only adds HfO₂ to HfO₂, which should shift nothing, yet its vacuum step lies 0.26 ± 0.05 V from that of the stack with no layer, for an unknown cause. So the zero of these shifts is unsure by about that much, and those from the blank were mostly more negative than the measured ones. This layer's mean shift is negative from the blank and positive from the stack with no layer, so the calculation doesn't show which way it moves a threshold.", "threshold_shift_of_all_cells_V": {"mean": -0.171, "standard_error": 0.075, "cells": 128, "mean_from_the_stack_with_no_layer": 0.094}, "r2SCAN": {"vacuum_step_hafnia_less_silica_eV": -1.196, "slab_gap_eV": 3.657, "highest_filled_state_shares": {"Si": 0.01, "O": 0.95, "Hf": 0.01, "Tm": 0.02, "In": 0.02}, "lowest_empty_state_shares": {"Si": 0.04, "O": 0.54, "Hf": 0.06, "Tm": 0.03, "In": 0.33}, "threshold_shift_V": -0.657, "largest_force_left_eV_per_angstrom": 0.65, "dopants": {"In": {"effective_coordination_number": 4.38, "oxygen_bond_angstrom": 2.151, "share_of_its_oxygens_on_Si": 0.44, "share_of_its_oxygens_on_Hf": 0.33}, "Tm": {"effective_coordination_number": 5.51, "oxygen_bond_angstrom": 2.225, "share_of_its_oxygens_on_Si": 0.53, "share_of_its_oxygens_on_Hf": 0.63}}, "Si_O_Si_bridges": 39, "oxygens_on_one_Si": 18, "O_O_bonds": 0}, "structure_from_the_learned_potentials": {"cell_angstrom": [10.5, 10.5, 29.0], "elements": "Si Si Si O O O O O Si O O O O O O O O O Si O Si O O O Si O O O O O Si O Si O O Si Si O Si Si Si O O O Si O O O Si O O Si O Si Si O O O O O O O O Si O O O Si Si O Si Si Hf O O Hf Hf O Hf O O O O O O Hf O Hf O Hf Hf O O Hf Hf O O O O Hf O O Hf O O O O Hf Hf Hf O Hf O O O O O Hf O O O O O Hf O Hf Hf O Hf O O O Hf O Hf O O O O O Hf O O O O O Tm Tm O In O Tm O O O O Tm Tm O O In Tm O O", "tags": "10100011001001011011010010101011010110001111011001101101000110010101100012212221222112122222121212221112112111221111212111212122111122222121112111111111111111111111", "positions_angstrom": [[8.673, 9.014, 16.182], [5.356, 6.507, 5.957], [5.485, 1.659, 9.314], [4.18, 5.397, 5.796], [1.628, 4.806, 5.724], [1.114, 8.47, 7.891], [4.707, 2.63, 10.332], [5.917, 0.305, 10.081], [8.049, 5.33, 6.169], [6.78, 2.412, 8.622], [3.206, 9.132, 16.479], [6.089, 2.103, 6.105], [2.906, 4.525, 8.02], [2.664, 3.652, 11.914], [0.042, 10.028, 6.092], [0.098, 4.271, 11.784], [1.24, 3.518, 17.793], [6.75, 5.894, 5.363], [2.964, 5.568, 9.274], [4.861, 0.022, 14.859], [1.043, 8.726, 6.299], [5.476, 8.209, 9.87], [2.514, 9.02, 5.739], [9.442, 9.755, 8.425], [0.628, 1.762, 9.564], [4.476, 9.098, 7.643], [1.857, 7.045, 15.673], [7.927, 3.803, 6.677], [9.857, 5.851, 15.194], [8.487, 1.21, 6.874], [0.354, 4.57, 10.196], [9.808, 1.677, 10.554], [0.017, 8.71, 9.049], [1.467, 5.159, 13.892], [3.513, 2.834, 6.083], [1.37, 4.019, 12.748], [4.677, 9.866, 16.398], [0.571, 7.324, 5.638], [4.574, 1.642, 6.456], [4.758, 7.742, 8.477], [4.278, 10.098, 13.369], [0.987, 3.33, 9.454], [7.66, 9.119, 11.262], [5.265, 9.442, 12.27], [0.358, 5.767, 6.077], [1.822, 0.989, 10.273], [0.567, 8.929, 10.552], [5.62, 6.753, 7.539], [9.351, 6.058, 8.603], [1.51, 5.715, 10.052], [9.332, 4.924, 9.738], [4.083, 9.208, 6.062], [4.072, 5.115, 10.391], [0.748, 6.488, 14.602], [9.804, 0.37, 7.296], [9.557, 7.423, 9.426], [4.896, 7.964, 5.338], [0.142, 5.61, 7.698], [4.504, 1.344, 8.061], [2.656, 1.82, 15.808], [5.057, 3.686, 12.734], [0.369, 1.413, 8.001], [4.37, 0.25, 5.638], [4.237, 3.778, 11.367], [9.456, 5.36, 5.342], [8.369, 10.366, 15.393], [3.315, 7.041, 8.643], [8.297, 6.338, 14.677], [6.139, 9.382, 10.857], [8.207, 6.273, 7.489], [3.06, 4.377, 6.397], [7.349, 2.369, 7.085], [4.655, 4.858, 19.501], [9.93, 5.179, 23.606], [6.433, 7.986, 23.662], [8.179, 10.243, 19.461], [1.183, 9.137, 23.23], [9.932, 10.429, 23.607], [8.18, 3.886, 23.235], [4.766, 3.41, 17.916], [1.182, 7.667, 21.84], [1.18, 5.142, 21.648], [2.93, 5.179, 23.602], [8.304, 2.043, 13.548], [0.894, 2.682, 13.552], [2.932, 1.303, 22.132], [8.263, 8.927, 17.775], [8.183, 9.136, 23.235], [6.428, 2.736, 23.662], [6.43, 1.3, 22.137], [1.181, 3.887, 23.23], [8.179, 2.415, 21.848], [10.0, 3.81, 19.701], [2.932, 6.553, 22.132], [10.042, 7.541, 18.387], [4.69, 10.392, 21.649], [4.708, 6.037, 17.658], [2.932, 7.989, 23.657], [4.687, 5.143, 21.65], [4.682, 3.887, 23.232], [8.2, 1.108, 17.871], [2.969, 6.245, 19.822], [1.037, 10.254, 19.559], [8.182, 7.666, 21.846], [6.372, 6.244, 19.983], [2.958, 3.665, 19.718], [8.18, 5.14, 21.652], [2.872, 7.329, 17.807], [8.192, 4.984, 19.534], [9.882, 1.705, 12.519], [4.684, 7.667, 21.844], [9.929, 1.301, 22.135], [9.996, 6.322, 20.044], [9.851, 1.094, 19.982], [1.496, 8.585, 18.59], [8.166, 3.596, 17.992], [8.18, 10.39, 21.652], [8.165, 1.814, 15.496], [6.431, 5.177, 23.609], [1.101, 6.177, 17.981], [9.907, 2.526, 16.106], [7.18, 5.308, 15.206], [1.18, 10.392, 21.648], [9.946, 2.4, 18.235], [9.934, 7.988, 23.658], [4.82, 10.1, 19.586], [4.685, 9.137, 23.233], [1.179, 2.416, 21.841], [1.288, 4.849, 19.515], [2.973, 0.668, 19.869], [6.402, 1.087, 19.883], [8.329, 6.389, 18.106], [6.433, 6.55, 22.136], [4.682, 2.417, 21.843], [9.93, 6.552, 22.134], [6.432, 10.427, 23.611], [2.933, 10.429, 23.601], [4.753, 0.529, 17.64], [2.929, 2.739, 23.656], [10.272, 8.723, 16.4], [6.528, 2.428, 18.266], [0.978, 0.954, 18.012], [9.932, 2.738, 23.659], [6.573, 9.069, 19.728], [8.452, 6.677, 13.112], [3.631, 0.977, 12.782], [1.522, 9.133, 15.144], [6.422, 7.551, 18.192], [3.615, 4.201, 15.286], [4.05, 2.478, 14.198], [4.209, 8.415, 18.874], [1.381, 3.46, 15.68], [8.02, 7.761, 15.432], [2.946, 9.169, 13.48], [6.409, 2.579, 16.076], [5.824, 8.821, 16.615], [1.86, 10.099, 11.755], [9.348, 8.24, 12.072], [0.492, 7.758, 13.632], [0.073, 10.4, 12.886], [5.446, 4.647, 16.057], [2.958, 2.085, 18.044], [9.823, 9.052, 19.745], [6.438, 3.78, 19.78]]}, "structure_after_r2SCAN": {"cell_angstrom": [10.5, 10.5, 29.0], "elements": "Si Si Si O O O O O Si O O O O O O O O O Si O Si O O O Si O O O O O Si O Si O O Si Si O Si Si Si O O O Si O O O Si O O Si O Si Si O O O O O O O O Si O O O Si Si O Si Si Hf O O Hf Hf O Hf O O O O O O Hf O Hf O Hf Hf O O Hf Hf O O O O Hf O O Hf O O O O Hf Hf Hf O Hf O O O O O Hf O O O O O Hf O Hf Hf O Hf O O O Hf O Hf O O O O O Hf O O O O O Tm Tm O In O Tm O O O O Tm Tm O O In Tm O O", "tags": "10100011001001011011010010101011010110001111011001101101000110010101100012212221222112122222121212221112112111221111212111212122111122222121112111111111111111111111", "positions_angstrom": [[8.67, 9.009, 15.746], [5.356, 6.507, 5.957], [5.494, 1.648, 9.303], [4.18, 5.397, 5.796], [1.628, 4.806, 5.724], [1.114, 8.47, 7.891], [4.803, 2.661, 10.329], [5.956, 0.281, 10.012], [8.049, 5.33, 6.169], [6.78, 2.412, 8.622], [3.166, 9.337, 16.275], [6.089, 2.103, 6.105], [2.906, 4.525, 8.02], [2.733, 3.667, 11.773], [0.042, 10.028, 6.092], [0.202, 4.18, 11.662], [1.26, 3.297, 17.641], [6.75, 5.894, 5.363], [3.011, 5.566, 9.266], [4.86, 0.105, 14.624], [1.043, 8.726, 6.299], [5.498, 8.162, 9.845], [2.514, 9.02, 5.739], [9.442, 9.755, 8.425], [1.006, 1.658, 9.472], [4.476, 9.098, 7.643], [1.93, 7.314, 15.368], [7.927, 3.803, 6.677], [10.084, 5.952, 14.906], [8.487, 1.21, 6.874], [0.412, 4.496, 10.069], [10.5, 1.374, 10.782], [0.017, 8.71, 9.049], [1.639, 5.776, 13.271], [3.513, 2.834, 6.083], [1.541, 4.348, 12.592], [4.701, 9.834, 16.084], [0.571, 7.324, 5.638], [4.574, 1.642, 6.456], [4.758, 7.742, 8.477], [4.24, 10.154, 13.161], [1.102, 3.269, 9.37], [7.646, 9.059, 11.184], [5.253, 9.426, 12.16], [0.358, 5.767, 6.077], [2.278, 0.84, 9.884], [0.507, 8.994, 10.55], [5.62, 6.753, 7.539], [9.351, 6.058, 8.603], [1.538, 5.678, 10.022], [9.372, 4.863, 9.676], [4.083, 9.208, 6.062], [4.157, 5.156, 10.348], [0.846, 6.844, 14.26], [9.804, 0.37, 7.296], [9.569, 7.404, 9.452], [4.896, 7.964, 5.338], [0.142, 5.61, 7.698], [4.504, 1.344, 8.061], [2.617, 1.934, 15.59], [5.103, 3.744, 12.729], [0.369, 1.413, 8.001], [4.37, 0.25, 5.638], [4.33, 3.823, 11.332], [9.456, 5.36, 5.342], [8.386, 10.397, 15.009], [3.315, 7.041, 8.643], [8.454, 6.232, 14.363], [6.136, 9.364, 10.786], [8.207, 6.273, 7.489], [3.06, 4.377, 6.397], [7.349, 2.369, 7.085], [4.652, 4.772, 19.116], [9.963, 5.062, 23.204], [6.466, 7.869, 23.259], [8.185, 10.124, 19.032], [1.216, 9.02, 22.828], [9.965, 10.312, 23.205], [8.213, 3.77, 22.833], [4.742, 3.326, 17.556], [1.215, 7.55, 21.438], [1.213, 5.026, 21.246], [2.963, 5.063, 23.2], [8.4, 2.197, 13.323], [1.055, 3.225, 13.651], [2.965, 1.187, 21.73], [8.132, 8.842, 17.29], [8.216, 9.019, 22.833], [6.461, 2.62, 23.26], [6.464, 1.183, 21.735], [1.214, 3.77, 22.828], [8.212, 2.299, 21.446], [9.966, 3.711, 19.341], [2.965, 6.437, 21.73], [10.09, 7.378, 17.905], [4.723, 10.276, 21.247], [4.728, 5.958, 17.261], [2.965, 7.873, 23.255], [4.72, 5.027, 21.248], [4.715, 3.77, 22.83], [8.182, 1.02, 17.479], [2.978, 6.144, 19.43], [1.045, 10.078, 19.148], [8.215, 7.55, 21.444], [6.403, 6.138, 19.576], [3.003, 3.565, 19.414], [8.214, 5.023, 21.25], [2.916, 7.282, 17.324], [8.196, 4.864, 19.129], [10.182, 2.076, 12.637], [4.717, 7.551, 21.442], [9.962, 1.184, 21.732], [10.098, 6.222, 19.606], [9.885, 0.946, 19.588], [1.517, 8.357, 18.27], [8.146, 3.474, 17.598], [8.214, 10.274, 21.25], [8.175, 1.853, 15.237], [6.464, 5.06, 23.207], [1.194, 5.928, 17.437], [9.948, 2.552, 15.821], [7.358, 5.274, 15.025], [1.213, 10.276, 21.246], [9.95, 2.271, 17.903], [9.968, 7.872, 23.256], [4.861, 9.981, 19.229], [4.718, 9.02, 22.83], [1.212, 2.299, 21.439], [1.32, 4.748, 19.161], [2.983, 0.502, 19.468], [6.436, 0.977, 19.523], [8.367, 6.285, 17.702], [6.466, 6.434, 21.734], [4.715, 2.301, 21.44], [9.964, 6.435, 21.732], [6.465, 10.31, 23.209], [2.966, 10.313, 23.198], [4.936, 0.467, 17.326], [2.962, 2.623, 23.254], [10.254, 8.745, 16.11], [6.478, 2.326, 17.911], [0.957, 0.724, 17.564], [9.965, 2.622, 23.257], [6.605, 8.947, 19.349], [8.61, 6.286, 12.775], [3.655, 1.058, 12.57], [1.435, 9.653, 15.017], [6.412, 7.458, 17.792], [3.547, 4.363, 15.036], [4.006, 2.478, 14.104], [4.268, 8.317, 18.464], [1.444, 3.887, 15.646], [8.169, 7.788, 14.814], [2.874, 9.292, 13.31], [6.34, 2.575, 15.674], [5.698, 8.629, 16.138], [1.779, 10.329, 11.672], [9.293, 8.014, 11.848], [0.332, 8.142, 13.437], [0.561, 10.98, 13.332], [5.49, 4.651, 15.651], [2.973, 1.947, 17.738], [9.804, 8.912, 19.227], [6.44, 3.671, 19.408]]}, "notes_on_the_results": {"known_limit": "Where our DFT code holds a lanthanide's 4f shell in the core, it uses pslibrary's PAW files with an added f projector. That projector was set by agreement with VASP, so a repeat in VASP isn't wholly independent. "}, "run_times": ["melt and quench of 2 cells with the learned potential PET-MAD, 64 runs (164 atoms): 2,062 to 6,628 s each on 4 vCPUs (AMD EPYC, Intel Xeon).", "r²SCAN relaxation in our DFT code, 128 runs (164 atoms): 166 to 1,168 s each on 16 vCPUs (AMD EPYC, Intel Xeon).", "HSE06 single point in our DFT code, 4 runs (164 atoms): 522 to 1,091 s each on 16 vCPUs (AMD EPYC, Intel Xeon)."]}